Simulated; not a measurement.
{"formula": "ZnH2Cl2", "space_group": "P4_2/mmc", "property": "Bader charges", "method": {"name": "r²SCAN+rVV10, with Bader's analysis of the density", "program": "our DFT code", "known_error": "In our tests on over 100 crystals, our DFT code's and VASP's mean charges of an element differed by 0.01 e in the median, and by about 0.3 e at most, in perchlorates, where our DFT code's match a calculation with all the electrons."}, "notes": ["A Bader charge is not an oxidation state: in a salt it's usually smaller, and in an alloy it also counts how the atoms share the space.", "Our own script averages the atoms' charges, and gives any maximum of the density on a bond between two like atoms of a non-metal or metalloid to those atoms.", "The remaining notes are on the crystal's structure and ground state.", "The gap in r²SCAN+rVV10 is typically 20 to 30% too narrow, by our tests."], "values": {"mean_charges_e": {"Zn": 1.18, "H": 0.0, "Cl": -0.59}, "mean_basin_volumes_Å3": {"Zn": 12.4, "H": 9.0, "Cl": 30.1}}, "structure": {"cell": {"a": 3.668, "c": 13.462}, "sites": [["Zn", "2e", 0, 0, 0.25], ["H", "4k", 0.1015, 0.5, 0.5], ["Cl", "4i", 0, 0.5, 0.15]], "relaxed_in": "r²SCAN+rVV10", "starting_structure": "a calculated one from the Alexandria database"}, "ground_state": {"method": "r²SCAN+rVV10", "program": "our DFT code", "energy_above_hull_meV_per_atom": 6, "magnetic_order": "none"}, "notes_on_the_results": {"notes": ["The remaining notes are on the crystal's structure and ground state.", "The crystal's relaxation began in space group C2/c with 10 atoms in the primitive cell, and ended within 0.03 Å of the higher symmetry of space group P4_2/mmc."]}, "run_times": {"this_property": ["Our DFT code, r²SCAN+rVV10 single point with Bader charges (10 atoms, 196 k-points): 28 s on 4 vCPUs (Intel Xeon)."]}}